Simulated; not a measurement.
{"series": "Exchange of hydroxide, oxide or water for HF, to give Nb(V) with n × fluoride, at a net charge of −1", "what_changes": "the number of ligands, n", "about": "These values are gathered from the members' own records, and the series may have further members that aren't given here. A pair of members is compared in the methods that have both. The methods disagree on it if two put it in opposite orders, each by more than any stated margin, and it's otherwise too close to tell if one is within that margin. Signs are counted likewise. A percentage is null where the mean size is within the margin. Agreement between methods doesn't show that they're right.", "quantities": [{"quantity": "log₁₀ K of exchange, with 12 outer waters", "methods_and_checks": ["Single points in def2-TZVPD and SMD water, with any CCSD(T) in a local approximation (DLPNO) and near its basis limit, on B3LYP-D4's structures and vibrations of the lowest forms that a learned potential proposed, at 25 °C. Any CCSD(T) has ωB97M-V's outer waters. All methods share their arrangements, which scatter by about 6 kJ/mol a solute, so small differences between members may be chance. We found too few measured constants of this sort to check it. As a rough guide, this is the check of our binding constants. Against 553 binding constants that were measured, or follow from measured constants, ωB97M-V's values with 12 outer waters were 2.5 powers of ten off on average (50% of their mean size), with a mean error of +1.8.", {"for": ["n = 1", "n = 2", "n = 3", "n = 4", "n = 5"], "about": "The local approximation can err more for a metal's oxo ions than for other species. On seven such reactions it was within 0.04 eV of canonical CCSD(T) for four, and off by 1.0, 2.2 and 2.3 powers of ten for the rest, the last being for HMnO₄'s pKa with no outer waters, which it puts at −2.0 against the canonical −4.3 (about 50% off)."}], "members": [{"member": "n = 1", "note": "[NbO(OH)₄(H₂O)]⁻ + HF ⇌ [NbOF(OH)₃(H₂O)]⁻ + H₂O.", "ωB97M-V": 5.7, "PBE0-D3(BJ)": 5.2, "r²SCAN-D4": 3.7, "CCSD(T)": 5.4}, {"member": "n = 2", "note": "[NbOF(OH)₃(H₂O)]⁻ + HF ⇌ [NbOF₂(OH)₂(H₂O)]⁻ + H₂O.", "ωB97M-V": 8.3, "PBE0-D3(BJ)": 7.1, "r²SCAN-D4": 7.7, "CCSD(T)": 7.8}, {"member": "n = 3", "note": "[NbOF₂(OH)₂(H₂O)]⁻ + HF ⇌ [NbOF₃(OH)(H₂O)]⁻ + H₂O.", "ωB97M-V": 4.3, "PBE0-D3(BJ)": 3.9, "r²SCAN-D4": 2.7, "CCSD(T)": 4.2}, {"member": "n = 4", "note": "[NbOF₃(OH)(H₂O)]⁻ + HF ⇌ [NbOF₄(H₂O)]⁻ + H₂O.", "ωB97M-V": 6.6, "PBE0-D3(BJ)": 5.7, "r²SCAN-D4": 5.3, "CCSD(T)": 6.2}, {"member": "n = 5", "note": "[NbOF₄(H₂O)]⁻ + HF ⇌ [NbF₅(OH)]⁻ + H₂O.", "ωB97M-V": -1.5, "PBE0-D3(BJ)": -1.6, "r²SCAN-D4": -0.8}, {"member": "n = 6", "note": "[NbF₅(OH)]⁻ + HF ⇌ [NbF₆(H₂O)]⁻.", "ωB97M-V": 0.7, "PBE0-D3(BJ)": -2.1, "r²SCAN-D4": -0.5}]}, {"quantity": "log₁₀ K of exchange, with no outer waters", "methods_and_checks": ["Single points in def2-TZVPD and SMD water, with any CCSD(T) in a local approximation (DLPNO) and near its basis limit, on B3LYP-D4's structures and vibrations of the lowest forms that a learned potential proposed, at 25 °C. Each species' form was chosen by ωB97M-V, allowing for outer waters, and so needn't be its lowest without them, or in another method. We found too few measured constants of this sort to check it. As a rough guide, this is the check of our binding constants. Against 553 binding constants that were measured, or follow from measured constants, ωB97M-V's values with no outer waters were 9.3 powers of ten off on average (185% of their mean size), with a mean error of +9.3.", "The local approximation can err more for a metal's oxo ions than for other species. On seven such reactions it was within 0.04 eV of canonical CCSD(T) for four, and off by 1.0, 2.2 and 2.3 powers of ten for the rest, the last being for HMnO₄'s pKa with no outer waters, which it puts at −2.0 against the canonical −4.3 (about 50% off)."], "members": [{"member": "n = 1", "note": "[NbO(OH)₄(H₂O)]⁻ + HF ⇌ [NbOF(OH)₃(H₂O)]⁻ + H₂O.", "ωB97M-V": 11.6, "PBE0-D3(BJ)": 11.3, "r²SCAN-D4": 12.0, "LC-ωPBE-D3(BJ)": 12.0, "CCSD(T)": 11.2}, {"member": "n = 2", "note": "[NbOF(OH)₃(H₂O)]⁻ + HF ⇌ [NbOF₂(OH)₂(H₂O)]⁻ + H₂O.", "ωB97M-V": 10.1, "PBE0-D3(BJ)": 9.6, "r²SCAN-D4": 10.0, "LC-ωPBE-D3(BJ)": 10.5, "CCSD(T)": 9.6}, {"member": "n = 3", "note": "[NbOF₂(OH)₂(H₂O)]⁻ + HF ⇌ [NbOF₃(OH)(H₂O)]⁻ + H₂O.", "ωB97M-V": 10.5, "PBE0-D3(BJ)": 10.5, "r²SCAN-D4": 11.2, "LC-ωPBE-D3(BJ)": 10.9, "CCSD(T)": 10.3}, {"member": "n = 4", "note": "[NbOF₃(OH)(H₂O)]⁻ + HF ⇌ [NbOF₄(H₂O)]⁻ + H₂O.", "ωB97M-V": 8.7, "PBE0-D3(BJ)": 8.4, "r²SCAN-D4": 9.0, "LC-ωPBE-D3(BJ)": 9.2, "CCSD(T)": 8.4}, {"member": "n = 5", "note": "[NbOF₄(H₂O)]⁻ + HF ⇌ [NbF₅(OH)]⁻ + H₂O.", "ωB97M-V": 2.6, "PBE0-D3(BJ)": 2.7, "r²SCAN-D4": 4.3, "LC-ωPBE-D3(BJ)": 3.4}, {"member": "n = 6", "note": "[NbF₅(OH)]⁻ + HF ⇌ [NbF₆]⁻ + H₂O.", "ωB97M-V": 6.9, "PBE0-D3(BJ)": 6.7, "r²SCAN-D4": 7.7, "LC-ωPBE-D3(BJ)": 7.3, "CCSD(T)": 6.6}]}, {"quantity": "the product's shortest bond from the centre to that ligand, in Å", "methods_and_checks": ["B3LYP-D4 in C-PCM water, with no outer waters. Each species' form was chosen by ωB97M-V, allowing for outer waters, and so needn't be its lowest without them, or in another method."], "members": [{"member": "n = 1", "note": "In [NbOF(OH)₃(H₂O)]⁻.", "B3LYP-D4": 1.999}, {"member": "n = 2", "note": "In [NbOF₂(OH)₂(H₂O)]⁻.", "B3LYP-D4": 1.987}, {"member": "n = 3", "note": "In [NbOF₃(OH)(H₂O)]⁻.", "B3LYP-D4": 1.965}, {"member": "n = 4", "note": "In [NbOF₄(H₂O)]⁻.", "B3LYP-D4": 1.95}, {"member": "n = 5", "note": "In [NbF₅(OH)]⁻.", "B3LYP-D4": 1.933}, {"member": "n = 6", "note": "In [NbF₆]⁻.", "B3LYP-D4": 1.914}]}]}